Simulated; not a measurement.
{"series": "the O 1s line of O that is bonded to two Hf and one H at an interface, from that of the amorphous HfO₂ there, by the stack", "what_changes": "the stack, and the atom's own place and strain", "about": "These values are gathered from the members' own records, and the series may have further members that aren't given here. A pair of members is compared in the methods that have both. The methods disagree on it if two put it in opposite orders, each by more than any stated margin, and it's otherwise too close to tell if one is within that margin. Signs are counted likewise. A percentage is null where the mean size is within the margin. Agreement between methods doesn't show that they're right.", "quantities": [{"quantity": "its shift, in eV", "methods_and_checks": [{"for": ["O159 in a stack of amorphous HfO₂ on monolayer WSe₂, 1.5 Å into the amorphous HfO₂ from interface 1"], "about": "XPS binding energies by ΔSCF in VASP 6.6.1, with plane waves to 420 eV and PAW potentials, in the screened hybrid HSE06, the meta-GGA r²SCAN and the GGA PBEsol, each self-consistent. A binding energy is the total energy with one core electron taken from one atom, less the ground state's, with the atoms held. The valence electrons relax about the hole. The hole is spherical and has no spin, and the other core electrons are frozen, so there are no multiplets, spin–orbit splittings, satellites or widths. The structures were relaxed beforehand in our DFT code's HSE06 with D3(BJ). The runs have the one k-point (¼, ¼, ¼). The electron leaves the cell, and the hole's periodic images are removed by this study's own solution of Komsa and Pasquarello's model, with the layers' calculated optical permittivities. That leaves a lone hole at its nearest interface, with the thick layer on each side going on for ever, and with any layer of under 8.5 Å between them as it is. No layer has free carriers. That model has 0.9 Å of vacuum on each side of the monolayer, which best fitted the calculated potential about holes in such stacks. Each binding energy is calculated as a difference from the same line in a gas, and put on an absolute scale by the measured O 1s at 539.9 eV in H₂O (as given in Huang, J. Chem. Theory Comput., 20, 7990, 2024). A shift uses no measured value. The valence edge of monolayer WSe₂ is the lone sheet's, at the layer's middle in the clean stack, in each functional's own bands, and a crystal's includes spin–orbit coupling. Its distance from this cell's last filled level is our DFT code's, with r²SCAN's for PBEsol. A measurement from the Fermi level is higher by that level's height over the edge. Against measurements, this study's HSE06 values (r²SCAN's at metals) were off on average by 0.32 eV (28.4%) in 55 shifts of atoms at interfaces or defects (with the right sign in 50 of the 51 of 0.3 eV or more), 0.33 eV (12.1%) in 16 shifts between layers (with the right sign in 16 of the 16 of 0.3 eV or more) and 0.42 eV (42% of a typical shift of 1 eV) in 38 lines counted from another element's or from a metal's Fermi level. Our marks are 25% with nine right signs in ten for each of the first two groups, and 0.5 eV for the third. By those, the first misses. Without GeO₂'s values, whose miss led us to change Ge's PAW file, the first group was 0.29 eV (26.6%) off, and the first misses. 49 more measured values have no calculated one. A measured peak's assignment to a bonding is itself often inferred, and some were measured on another shell, as Ga's and Ge's 3d. Of the shifts in the first two groups, O's 12 were 0.50 eV (32.1%) off. As a test of the frozen core, HSE06's shifts between gas molecules were set against all-electron ΔSCF in PySCF: O 1s was, on average over 15 shifts, 0.02 eV (1%) off. Each value is one atom's, in one small model, and atoms of one bonding differ by a few tenths of an eV in a glass. The core is frozen but for the hole."}, {"for": ["O162 in a stack of amorphous HfO₂ on monolayer MoS₂, 1.2 Å into the amorphous HfO₂ from interface 1"], "about": "XPS binding energies by ΔSCF in VASP 6.6.1, with plane waves to 420 eV and PAW potentials, in the screened hybrid HSE06, the meta-GGA r²SCAN and the GGA PBEsol, each self-consistent. A binding energy is the total energy with one core electron taken from one atom, less the ground state's, with the atoms held. The valence electrons relax about the hole. The hole is spherical and has no spin, and the other core electrons are frozen, so there are no multiplets, spin–orbit splittings, satellites or widths. The structures were relaxed beforehand in our DFT code's HSE06 with D3(BJ). The runs have the one k-point (¼, ¼, ¼). The electron leaves the cell, and the hole's periodic images are removed by this study's own solution of Komsa and Pasquarello's model, with the layers' calculated optical permittivities. That leaves a lone hole at its nearest interface, with the thick layer on each side going on for ever, and with any layer of under 8.5 Å between them as it is. No layer has free carriers. That model has 0.9 Å of vacuum on each side of the monolayer, which best fitted the calculated potential about holes in such stacks. Each binding energy is calculated as a difference from the same line in a gas, and put on an absolute scale by the measured O 1s at 539.9 eV in H₂O (as given in Huang, J. Chem. Theory Comput., 20, 7990, 2024). A shift uses no measured value. The valence edge of monolayer MoS₂ is the lone sheet's, at the layer's middle in the clean stack, in each functional's own bands, and a crystal's includes spin–orbit coupling. Its distance from this cell's last filled level is our DFT code's, with r²SCAN's for PBEsol. A measurement from the Fermi level is higher by that level's height over the edge. Against measurements, this study's HSE06 values (r²SCAN's at metals) were off on average by 0.32 eV (28.4%) in 55 shifts of atoms at interfaces or defects (with the right sign in 50 of the 51 of 0.3 eV or more), 0.33 eV (12.1%) in 16 shifts between layers (with the right sign in 16 of the 16 of 0.3 eV or more) and 0.42 eV (42% of a typical shift of 1 eV) in 38 lines counted from another element's or from a metal's Fermi level. Our marks are 25% with nine right signs in ten for each of the first two groups, and 0.5 eV for the third. By those, the first misses. Without GeO₂'s values, whose miss led us to change Ge's PAW file, the first group was 0.29 eV (26.6%) off, and the first misses. 49 more measured values have no calculated one. A measured peak's assignment to a bonding is itself often inferred, and some were measured on another shell, as Ga's and Ge's 3d. Of the shifts in the first two groups, O's 12 were 0.50 eV (32.1%) off. As a test of the frozen core, HSE06's shifts between gas molecules were set against all-electron ΔSCF in PySCF: O 1s was, on average over 15 shifts, 0.02 eV (1%) off. Each value is one atom's, in one small model, and atoms of one bonding differ by a few tenths of an eV in a glass. The core is frozen but for the hole."}, {"for": ["O162 in a stack of amorphous HfO₂ on monolayer WS₂, 1.2 Å into the amorphous HfO₂ from interface 1"], "about": "XPS binding energies by ΔSCF in VASP 6.6.1, with plane waves to 420 eV and PAW potentials, in the screened hybrid HSE06, the meta-GGA r²SCAN and the GGA PBEsol, each self-consistent. A binding energy is the total energy with one core electron taken from one atom, less the ground state's, with the atoms held. The valence electrons relax about the hole. The hole is spherical and has no spin, and the other core electrons are frozen, so there are no multiplets, spin–orbit splittings, satellites or widths. The structures were relaxed beforehand in our DFT code's HSE06 with D3(BJ). The runs have the one k-point (¼, ¼, ¼). The electron leaves the cell, and the hole's periodic images are removed by this study's own solution of Komsa and Pasquarello's model, with the layers' calculated optical permittivities. That leaves a lone hole at its nearest interface, with the thick layer on each side going on for ever, and with any layer of under 8.5 Å between them as it is. No layer has free carriers. That model has 0.9 Å of vacuum on each side of the monolayer, which best fitted the calculated potential about holes in such stacks. Each binding energy is calculated as a difference from the same line in a gas, and put on an absolute scale by the measured O 1s at 539.9 eV in H₂O (as given in Huang, J. Chem. Theory Comput., 20, 7990, 2024). A shift uses no measured value. The valence edge of monolayer WS₂ is the lone sheet's, at the layer's middle in the clean stack, in each functional's own bands, and a crystal's includes spin–orbit coupling. Its distance from this cell's last filled level is our DFT code's, with r²SCAN's for PBEsol. A measurement from the Fermi level is higher by that level's height over the edge. Against measurements, this study's HSE06 values (r²SCAN's at metals) were off on average by 0.32 eV (28.4%) in 55 shifts of atoms at interfaces or defects (with the right sign in 50 of the 51 of 0.3 eV or more), 0.33 eV (12.1%) in 16 shifts between layers (with the right sign in 16 of the 16 of 0.3 eV or more) and 0.42 eV (42% of a typical shift of 1 eV) in 38 lines counted from another element's or from a metal's Fermi level. Our marks are 25% with nine right signs in ten for each of the first two groups, and 0.5 eV for the third. By those, the first misses. Without GeO₂'s values, whose miss led us to change Ge's PAW file, the first group was 0.29 eV (26.6%) off, and the first misses. 49 more measured values have no calculated one. A measured peak's assignment to a bonding is itself often inferred, and some were measured on another shell, as Ga's and Ge's 3d. Of the shifts in the first two groups, O's 12 were 0.50 eV (32.1%) off. As a test of the frozen core, HSE06's shifts between gas molecules were set against all-electron ΔSCF in PySCF: O 1s was, on average over 15 shifts, 0.02 eV (1%) off. Each value is one atom's, in one small model, and atoms of one bonding differ by a few tenths of an eV in a glass. The core is frozen but for the hole."}], "members": [{"member": "O159 in a stack of amorphous HfO₂ on monolayer WSe₂, 1.5 Å into the amorphous HfO₂ from interface 1", "HSE06": 1.51, "r²SCAN": 1.5, "PBEsol": 1.36}, {"member": "O162 in a stack of amorphous HfO₂ on monolayer MoS₂, 1.2 Å into the amorphous HfO₂ from interface 1", "HSE06": 1.56, "r²SCAN": 1.56, "PBEsol": 1.41}, {"member": "O162 in a stack of amorphous HfO₂ on monolayer WS₂, 1.2 Å into the amorphous HfO₂ from interface 1", "HSE06": 1.58, "r²SCAN": 1.58, "PBEsol": 1.43}], "agreement": {"margin": 0.1, "all methods": {"on_each_member's_sign": {"agree": 3, "disagree": 0}, "on_each_pair's_order": {"agree": 0, "disagree": 0, "too_close_to_tell": 3}}, "r²SCAN against HSE06": {"on_each_member's_sign": {"agree": 3, "disagree": 0}, "on_each_pair's_order": {"agree": 0, "disagree": 0, "too_close_to_tell": 3}, "mean_difference": -0.00333, "mean_absolute_difference_as_percent_of_the_mean_size": 0.2, "mean_absolute_difference_in_changes_between_members_as_percent_of_their_mean_size": null}, "PBEsol against HSE06": {"on_each_member's_sign": {"agree": 3, "disagree": 0}, "on_each_pair's_order": {"agree": 0, "disagree": 0, "too_close_to_tell": 3}, "mean_difference": -0.15, "mean_absolute_difference_as_percent_of_the_mean_size": 9.7, "mean_absolute_difference_in_changes_between_members_as_percent_of_their_mean_size": null}}}]}